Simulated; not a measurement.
{"material": "amorphous Fe₇₆Si₁₃B₁₁", "nominal_atomic_percent": {"B": 11.0, "Fe": 76.0, "Si": 13.0}, "how_its_cells_were_made": "The learned potential PET-OMat-S 1.0 cooled 4 melts of about 100 atoms (starting temperature 2300 to 2600 K) at 64 to 73 K/ps, with its pressure corrected to DFT's, to 45% of their starting temperature, and then to 300 K in a few ps. VASP, in r²SCAN at one k-point, with collinear spin from a ferromagnetic start, then relaxed each glass's atoms and volume at 0 K. So fast a quench leaves more disorder than a real glass has, and the composition may really crystallise or unmix.", "cell": "Number 1 of 4. One cell's values scatter about the glass's.", "atoms_in_the_cell": {"B": 10, "Fe": 74, "Si": 13}, "structure": {"method": "A learned potential's quench, relaxed in r²SCAN by VASP.", "cubic_cell_side_angstrom": 10.302, "positions_angstrom": {"B": [[1.66, 7.71, 2.19], [7.67, 7.86, 10.01], [0.93, 4.66, 1.27], [8.93, 6.77, 6.96], [1.64, 1.18, 0.3], [4.78, 1.74, 3.18], [7.25, 3.85, 4.39], [6.39, 9.88, 1.61], [1.46, 8.03, 9.53], [2.74, 5.43, 5.4]], "Fe": [[6.61, 6.03, 10.06], [6.57, 3.85, 0.68], [3.32, 8.51, 8.75], [9.08, 1.05, 3.02], [8.93, 0.35, 8.52], [10.16, 9.43, 4.5], [5.1, 3.54, 4.42], [3.03, 7.18, 6.61], [0.1, 7.07, 5.57], [2.0, 9.26, 0.74], [4.58, 4.84, 6.48], [7.88, 8.19, 8.03], [0.04, 2.71, 0.81], [4.94, 2.08, 7.12], [7.47, 5.54, 2.7], [0.15, 0.81, 6.64], [2.22, 9.67, 3.44], [4.64, 6.24, 8.35], [3.11, 0.92, 9.26], [0.78, 2.05, 8.87], [7.64, 9.43, 3.21], [0.61, 6.72, 0.56], [5.81, 8.28, 9.02], [0.59, 4.53, 9.29], [9.74, 8.58, 9.78], [2.78, 2.32, 3.38], [0.24, 5.96, 2.84], [0.83, 3.05, 6.73], [6.92, 1.98, 8.75], [7.04, 5.9, 7.41], [6.19, 1.54, 1.6], [5.19, 5.82, 2.18], [2.54, 4.65, 3.42], [3.89, 0.97, 4.99], [4.5, 3.49, 2.06], [8.69, 5.33, 4.9], [8.96, 6.29, 9.18], [6.79, 10.13, 7.36], [4.2, 6.3, 4.35], [2.39, 3.25, 0.64], [9.54, 4.82, 7.08], [5.1, 10.03, 3.09], [7.83, 8.09, 5.57], [6.74, 1.71, 4.09], [0.33, 3.4, 3.05], [4.79, 2.38, 10.0], [8.07, 3.21, 2.63], [2.86, 3.28, 5.61], [1.04, 1.01, 2.26], [4.19, 9.83, 7.0], [7.43, 9.91, 10.24], [1.18, 9.92, 8.64], [9.1, 4.81, 0.96], [3.96, 8.71, 4.84], [8.21, 4.02, 9.06], [1.96, 7.19, 4.15], [2.71, 5.94, 1.55], [0.64, 7.14, 7.94], [4.31, 4.76, 0.03], [6.36, 5.66, 4.98], [4.59, 9.53, 0.61], [9.09, 2.85, 5.02], [1.79, 9.3, 6.08], [1.78, 5.17, 7.14], [3.47, 1.11, 1.48], [6.35, 7.93, 1.41], [10.22, 8.89, 2.16], [7.01, 3.56, 6.45], [3.07, 3.49, 8.39], [2.46, 6.13, 9.34], [3.79, 8.01, 2.43], [5.54, 7.63, 6.4], [8.64, 7.25, 1.34], [8.31, 0.48, 5.58]], "Si": [[9.99, 0.34, 0.43], [8.87, 2.39, 7.36], [0.7, 4.76, 5.01], [6.02, 7.72, 3.77], [1.03, 1.39, 4.63], [6.06, 9.86, 5.2], [4.36, 7.15, 0.26], [9.74, 8.98, 6.91], [5.76, 4.08, 8.54], [2.47, 1.29, 7.04], [5.3, 0.31, 9.0], [8.18, 2.04, 0.41], [8.93, 7.44, 3.66]]}}, "density": {"method": "The volume that VASP's r²SCAN gave after the learned potential's quench.", "known_error": "Against 31 measured amorphous metals it was 3% high on average, and its root-mean-square error in a change was 9%.", "g_per_cm3": 6.99}}